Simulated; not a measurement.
{"formula": "C8H4KNO2", "space_group": "P2_1/c", "property": "lattice thermal conductivity", "of": {"temperature_K": 600}, "method": {"name": "the phonons' Boltzmann equation with three-phonon, four-phonon and isotope scattering, and wave-like tunnelling between branches, on forces from r²SCAN+rVV10", "program": "The DFT code, phono3py 4.13 and FourPhonon 1.3, with our own scripts for the force constants", "known_error": "In our tests near 300 K, some in PBEsol, crystals that were too anharmonic for this method or had imaginary modes came out at 0.3 to 4 times the measured value."}, "notes": ["An element's sites are numbered in the order in which the structure lists them.", "Wavevectors q are in the reciprocal axes of the conventional cell.", "The remaining notes are on the crystal's structure and ground state.", "The gap in r²SCAN+rVV10 is typically 20 to 30% too narrow, by our tests."], "caution": "Some of these results are doubtful; see the notes after them.", "values": {"conductivity_W_per_m_K": null}, "structure": {"cell": {"a": 3.732, "b": 26.897, "c": 7.407, "beta": 106.25}, "sites": [["K", "4e", 0.2475, 0.03, 0.2421], ["C", "4e", 0.0819, 0.0723, 0.6488], ["C", "4e", 0.1265, 0.1555, 0.4707], ["C", "4e", 0.2139, 0.1235, 0.6224], ["C", "4e", 0.2923, 0.2026, 0.4987], ["C", "4e", 0.3759, 0.6831, 0.6771], ["C", "4e", 0.4582, 0.1368, 0.7942], ["C", "4e", 0.4786, 0.0927, 0.9203], ["C", "4e", 0.465, 0.7162, 0.8287], ["O", "4e", 0.1516, 0.5487, 0.9725], ["O", "4e", 0.3297, 0.5906, 0.4141], ["N", "4e", 0.2514, 0.0555, 0.8266], ["H", "4e", 0.0635, 0.6447, 0.1632], ["H", "4e", 0.2334, 0.2293, 0.3846], ["H", "4e", 0.1826, 0.6932, 0.5432], ["H", "4e", 0.3429, 0.753, 0.8127]], "relaxed_in": "r²SCAN+rVV10", "starting_structure": "a measured one from the Crystallography Open Database"}, "ground_state": {"method": "r²SCAN+rVV10", "program": "dft", "energy_above_hull_meV_per_atom": 187, "magnetic_order": "none"}, "notes_on_the_results": {"notes": ["The conductivity isn't settled, since the calculation gives its phonons a mean width of 13.5% of their frequencies, which is too wide for the method, whose limit is 8%. That width may be the method's error, since the crystal has stiff bonds, with phonons up to 3178 cm⁻¹, and where such bonds swing, as in a molecular ion, this method can overstate four-phonon scattering. Without four-phonon scattering, whose calculated rates are unsure once they are so high, the mean width would be 4.1%. The fitted force constants give no imaginary phonon.", "The mesh of phonons is too coarse for it. Much of the heat would pass by tunnelling between modes, which this method overestimates in a crystal of weakly bound layers, chains or molecules. The solution itself came to 1.07 W/(m K), as a mean over directions. That and the figures below may be far off, and count as no values. In our tests, crystals that were too anharmonic mostly came out at 0.4 to 0.9 times their measured conductivities, but CuI at 4 times. The force constants were fitted to the forces in 70 randomly displaced supercells, with Born charges found by perturbation theory with r²SCAN.", "By direction, the solution came to 0.59 W/(m K) along a, 1.09 along b and 1.23 along c, and its principal values are 0.42, 1.09 and 1.69. The lowest lies 21° from a. The lowest isn't settled, since much of it is tunnelling between modes, which this method overestimates across weakly bound layers or chains.", "The heat capacity is 2.49 MJ/(m³ K). In displacements as large as classical thermal motion's, the cubic forces are 17% of the harmonic ones. The strongest bonds set that figure, which says little of a loosely held atom. Over all the modes, most of which carry little heat, the phonons' widths are on average 13.5% of their frequencies, and would be 4.1% without four-phonon scattering. Four-phonon collisions make 34% of the scattering of those that carry the heat.", "Half of the heat is carried by phonons below 40 cm⁻¹, and nine tenths below 102, in a spectrum that reaches 3178 and whose widest gap runs from 1720 to 3149. Half is carried by free paths of over 2.5 nm, in modes that hold 0.79% of the heat capacity. Half is carried by phonons that are faster than 1.9 km/s, and half by those that live longer than 1.1 ps. These medians follow whichever modes still carry the heat, so more scattering can raise them.", "By frequency, in steps of 20 cm⁻¹ from zero, the shares of the heat are 7, 44, 22, 10, 7, 3, 2 and 1%, with 5% above 160. By branch, counted from the lowest at each wavevector, the first 6 carry 11, 17, 23, 8, 6 and 7%, and the other 186 together 29%.", "These are the 8 modes with the largest shares of the heat on this mesh of 63 wavevectors, each with its number of equivalent wavevectors, its frequency, speed and lifetime, and their joint share: branch 3 at q = (1/7, 1/3, −1/3), ×4, 40 cm⁻¹, 2.4 km/s, 2.3 ps, 6.5%; branch 3 at q = (1/7, 0, −1/3), ×2, 36 cm⁻¹, 2.8 km/s, 2.5 ps, 4.9%; branch 2 at q = (1/7, 1/3, −1/3), ×4, 31 cm⁻¹, 2.2 km/s, 1.5 ps, 3.5%; branch 2 at q = (0, 1/3, 1/3), ×4, 29 cm⁻¹, 2.5 km/s, 1.1 ps, 3.4%; branch 6 at q = (1/7, 1/3, 0), ×4, 47 cm⁻¹, 2.7 km/s, 1.1 ps, 3.4%; branch 3 at q = (1/7, 1/3, 0), ×4, 36 cm⁻¹, 2.3 km/s, 1.4 ps, 3.2%; branch 2 at q = (0, 1/3, 0), ×2, 12 cm⁻¹, 2.7 km/s, 13 ps, 3.1%; branch 1 at q = (1/7, 1/3, 0), ×4, 24 cm⁻¹, 1.8 km/s, 1.6 ps, 2.3%. The modes nearest Γ also stand for the longer waves that the mesh misses, so their shares, and those of the lowest frequencies, depend on the mesh. The four-phonon rates are sampled at random, so the lifetime and share of a mode that is scattered mostly that way can be far off.", "It would be 14% higher without four-phonon scattering, the same with one isotope of each element, and the same by relaxation times, which treat every collision as resisting the flow. Tunnelling between modes gives 82% of it, or 0.88 W/(m K), which is left out of the shares of the heat above. In grains of 100 nm, whose walls scatter every phonon, it is 1.06 W/(m K), or 99% as much. That includes 0.88 W/(m K) of tunnelling, which was calculated again with the walls' scattering added to the modes' widths. Of the heat in those grains, tunnelling aside, half is carried below 40 cm⁻¹ and nine tenths below 102, and the lowest three branches carry 51%. Tunnelling isn't calculated again for the mean values without four-phonon scattering and with one isotope of each element, but is held at 0.88 W/(m K).", "By the fitted force constants, the lowest optical mode at Γ is 17 cm⁻¹, moving the atoms mostly along a, with 32% of its kinetic energy on C, 31% on K, 24% on O (14% on O2 and 11% on O1) and 12% on N; and the lowest mode of the waves that double the cell, at q = (0, 1/2, 0), is 10 cm⁻¹, moving the atoms mostly along a, with 48% of its kinetic energy on C, 23% on K and 19% on O. Under 40 cm⁻¹ the fit can be off by tens of cm⁻¹, and can hide a weak instability. A mode can be low because its atoms are heavy, so these shares needn't show which atom is held most loosely.", "At 600 K its phonons are strongly damped. Heat then also shifts their frequencies, which is left out, and can change the value by a third or more. The widths and the four-phonon share may be too high, and the conductivity too low, since the crystal has stiff bonds, with phonons up to 3178 cm⁻¹, and where such bonds swing, as in a molecular ion, this method can overstate four-phonon scattering. Hydrogen's zero-point motion is large, and its effect on the force constants is left out. In our test, r²SCAN gave LiH 1.5 times its measured conductivity, and NaH 3 times a pressed pellet's.", "In its harmonic spectrum, by frozen waves, a mode at Γ or on the zone's boundary is too soft, beside the calculation's noise, to be sure of its frequency or that it's real.", "The remaining notes are on the crystal's structure and ground state.", "Its volume ends 5% smaller than in the measured structure from which it began. The calculation leaves out thermal and zero-point expansion."]}, "run_times": {"this_property": ["Drawing of randomly displaced supercells: 16 s on 4 vCPUs (AMD EPYC).", "r²SCAN+rVV10 single point, 74 runs: from 10 s (192 atoms, 4 k-points) to 2.0 min (256 atoms, 4 k-points) on 16 vCPUs, summing to 46 min.", "r²SCAN DFPT permittivity and Born charges with their ground state (64 atoms, 18 k-points, further k-points of its own for the field's response): 83 s on 16 vCPUs (Intel Xeon).", "phono3py and FourPhonon, phonon Boltzmann transport with three-phonon scattering and randomly sampled four-phonon processes, after a fit of force constants to given forces (64 atoms, 63 three-phonon q-points): 35 min on 32 vCPUs (AMD EPYC).", "Together these used 31 vCPU-hours."]}}